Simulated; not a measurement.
{"formula": "PtGeTe", "space_group": "Pmn2_1", "property": "electric field gradients and quadrupole couplings", "method": {"name": "r²SCAN", "program": "dft", "known_error": "These runs use's own PAW data, which differ from the ground state's."}, "notes": ["The gradients are for atoms at rest. Vzz is the tensor's principal value of largest size. A coupling is the size of eQVzz/h, for the isotope's tabulated quadrupole moment Q (Stone, IAEA, INDC(NDS)-0833, 2021).", "Spin–orbit coupling is left out, which can move the gradients at and beside Pt and Te. In our tests it moved some heavy elements' by next to nothing, and Bi's in Bi₂Se₃ by over half.", "We haven't compared a gradient at Pt with measurement, so the known error doesn't cover it."], "caution": "Some of these results are doubtful; see the notes after them.", "structure": {"cell": {"a": 3.958, "b": 5.205, "c": 6.297}, "sites": [["Pt", "2a", 0, 0.2257, 0], ["Ge", "2a", 0, 0.0303, 0.3623], ["Te", "2a", 0, 0.4487, 0.6171]], "relaxed_in": "r²SCAN", "starting_structure": "a calculated one from the Alexandria database"}, "values": {"sites": {"Pt": {"Vzz_1e21_V_per_m2": -2.68, "asymmetry": 0.9, "Vzz_axis": "at 32° to its shortest bond (to Ge)"}, "Ge": {"Vzz_1e21_V_per_m2": 12.5, "asymmetry": 0.33, "isotope": "73Ge", "quadrupole_coupling_size_MHz": 59.1, "highest_NQR_line_MHz": 9.76}, "Te": {"Vzz_1e21_V_per_m2": 12.0, "asymmetry": 0.94}}}, "ground_state": {"method": "r²SCAN", "program": "dft", "energy_above_hull_meV_per_atom": 45, "magnetic_order": "none"}, "notes_on_the_results": {"notes": ["By Löwdin's projections in the DFT code, Pt's d orbitals hold 8.90 electrons, and dxy + dx²−y² − (dxz + dyz)/2 − dz² is −0.01, with z along the axis of Vzz. These counts move charge from anions to cations, so they compare only between sites with like neighbours, and to about 0.03 electron. A positive imbalance makes Vzz more positive, but uneven p orbitals, which aren't counted, often outweigh it.", "The gradient at Pt is what is left of large parts that cancel.", "At Ge and Te, a coarser mesh of k-points may change the gradient by up to a quarter, or by 0.04 × 10²¹ V/m² where it is small.", "Where the asymmetry is near 1, Vzz's sign and axis say little.", "The remaining notes are on the crystal's structure and ground state.", "The crystal lies 45 meV per atom above another structure of this formula, one built by analogy with a form of PtSiTe, in space group Pbca."]}, "run_times": {"this_property": ["r²SCAN single point with electric field gradients (6 atoms, 2,970 k-points): 1.8 min on 4 vCPUs (Intel Xeon).", "r²SCAN single point with electric field gradients on a coarser k-mesh as a check (6 atoms, 1,320 k-points): 89 s on 4 vCPUs (Intel Xeon).", "r²SCAN single point (6 atoms, 672 k-points): 74 s on 4 vCPUs (Intel Xeon).", "Together these used 18 vCPU-minutes."]}}